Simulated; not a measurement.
{"formula": "SnW2O8", "space_group": "P2/c", "property": "electric field gradients and quadrupole couplings", "method": {"name": "r²SCAN", "program": "dft", "known_error": "In our tests on 74 crystals, 83 quadrupole couplings of various elements lay typically 10% from the measured ones, and within 25% four times in five, though small ones can be far off."}, "notes": ["The gradients are for atoms at rest. Vzz is the tensor's principal value of largest size. A coupling is the size of eQVzz/h, for the isotope's tabulated quadrupole moment Q (Stone, IAEA, INDC(NDS)-0833, 2021). A site's number counts its element's sites in the structure's order.", "Spin–orbit coupling is left out, which can move the gradients at and beside Sn and W. In our tests it moved some heavy elements' by next to nothing, and Bi's in Bi₂Se₃ by over half.", "We haven't compared a gradient at W with measurement, so the known error doesn't cover it.", "The remaining notes are on the crystal's structure and ground state.", "In a wide-gap oxide of Ti, V, Nb, Ta, Mo or W, the gap in r²SCAN is typically 0 to 15% below the measured edge of absorption, by our tests."], "structure": {"cell": {"a": 4.945, "b": 5.819, "c": 10.592, "beta": 117.32}, "sites": [["Sn", "2e", 0, 0.1704, 0.25], ["W", "4g", 0.2228, 0.3216, 0.9844], ["O", "4g", 0.1675, 0.3926, 0.6118], ["O", "4g", 0.2199, 0.157, 0.129], ["O", "4g", 0.2574, 0.0999, 0.8769], ["O", "4g", 0.3194, 0.3963, 0.3948]], "relaxed_in": "r²SCAN", "starting_structure": "a calculated one from the Alexandria database"}, "values": {"sites": {"Sn": {"Vzz_1e21_V_per_m2": -6.96, "asymmetry": 0.25}, "W": {"Vzz_1e21_V_per_m2": 18.1, "asymmetry": 0.63}, "O1": {"Vzz_1e21_V_per_m2": -2.31, "asymmetry": 0.12, "Vzz_axis": "at 35° to its shortest bond (to W)", "isotope": "17O", "quadrupole_coupling_size_MHz": 1.43, "highest_NQR_line_MHz": 0.427}, "O2": {"Vzz_1e21_V_per_m2": 6.45, "asymmetry": 0.21, "Vzz_axis": "towards a neighbouring Sn", "isotope": "17O", "quadrupole_coupling_size_MHz": 4.0, "highest_NQR_line_MHz": 1.19}, "O3": {"Vzz_1e21_V_per_m2": 5.14, "asymmetry": 0.26, "Vzz_axis": "at 36° to its shortest bond (to W)", "isotope": "17O", "quadrupole_coupling_size_MHz": 3.18, "highest_NQR_line_MHz": 0.943}, "O4": {"Vzz_1e21_V_per_m2": -7.18, "asymmetry": 0.78, "Vzz_axis": "at 88° to its shortest bond (to W)", "isotope": "17O", "quadrupole_coupling_size_MHz": 4.45, "highest_NQR_line_MHz": 1.22}}}, "ground_state": {"method": "r²SCAN", "program": "dft", "energy_above_hull_meV_per_atom": 67, "magnetic_order": "none"}, "notes_on_the_results": {"notes": ["By Löwdin's projections, O2's p orbital along the axis of Vzz holds 1.53 electrons, and the two across it 1.68 each on average; O3's p orbital along the axis of Vzz holds 1.54 electrons, and the two across it 1.66 each on average; O4's p orbital along the axis of Vzz holds 1.79 electrons, and the two across it 1.62 each on average. These counts move charge from anions to cations, so they compare only between sites with like neighbours, and to about 0.03 electron. In our tests an imbalance of under 0.2 electron followed the gradient poorly."]}, "run_times": {"this_property": ["r²SCAN single point with electric field gradients (22 atoms, 144 k-points): 8 s on 16 vCPUs (AMD EPYC).", "r²SCAN single point (22 atoms, 144 k-points): 13 s on 16 vCPUs (AMD EPYC).", "Together these used 5.6 vCPU-minutes."]}}